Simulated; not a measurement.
{"formula": "GdCo9Si2", "space_group": "I4_1/amd", "property": "plasma frequency and Fermi velocity", "method": {"name": "r²SCAN", "program": "The DFT code and BoltzTraP2 26.3.1", "known_error": "In our tests on 28 metals, its plasma frequencies missed the measured ones by 13% in the median and were mostly too high, most of all in the magnets Fe and FeSn, at 1.7 and 2.6 times the measured."}, "notes": ["BoltzTraP2 interpolated the bands from 1188 irreducible k-points. The sums over the Fermi surface are at 300 K, without spin–orbit coupling. The plasma frequency is Drude's, unscreened. All electrons are taken to have one mean free path λ, which isn't calculated. Correlations that make electrons heavier are left out.", "These are the figures of the magnetic order that is given, and can change much with that order.", "The remaining notes are on the crystal's structure and ground state.", "r²SCAN puts the magnetic metals Cr, Fe and Co too low in energy beside many of their compounds, so one that has been made can seem unstable, most of all where that element is among its competing phases.", "r²SCAN can give a metal moments that are too large, or that the real one lacks, and can choose the wrong order."], "values": {"plasma_frequency_eV": 2.35, "rms_fermi_velocity_1e5_m_per_s": 1.95, "resistivity_times_mean_free_path_1e-16_ohm_m2": 22.7, "lowest_plasma_frequency_eV": 2.32, "highest_plasma_frequency_eV": 2.4, "resistivity_times_mean_free_path_along_best_axis_1e-16_ohm_m2": 21.9, "resistivity_times_mean_free_path_along_worst_axis_1e-16_ohm_m2": 23.2, "spin_polarisation_of_current_percent": 70}, "structure": {"origin_choice": 2, "cell": {"a": 9.539, "c": 6.472}, "sites": [["Gd", "4a", 0, 0.75, 0.125], ["Co", "4b", 0, 0.25, 0.375], ["Co", "32i", 0.1221, 0.0415, 0.1914], ["Si", "8d", 0, 0, 0.5]], "relaxed_in": "r²SCAN", "starting_structure": "a calculated one from the Open Quantum Materials Database"}, "ground_state": {"method": "r²SCAN", "program": "dft", "energy_above_hull_meV_per_atom": 91, "magnetic_order": "ferrimagnetic"}, "notes_on_the_results": {"notes": ["The plasma frequency is 2.32 eV in the ab plane and 2.40 along c, with a root mean square of 2.35.", "The resistivity times λ is 23.2 × 10⁻¹⁶ Ω m² in the ab plane and 21.9 along c, with a harmonic mean of 22.7.", "The mean plasma frequency is 2.16 eV for the majority spin and 0.91 eV for the minority spin, which add in squares. In these sums the two spins have 0.24 and 0.45 states per eV and atom, with root-mean-square velocities of 3.05 and 0.93 × 10⁵ m/s. With one relaxation time, the current's spin polarisation is 70%, in favour of the majority spin."]}, "run_times": {"this_property": ["r²SCAN single point with band energies, 20 runs (24 atoms, 320 k-points, spin-polarised): from 41 s (bands at 36 k-points) to 2.2 min (bands at 160 k-points) on 16 vCPUs, summing to 30 min.", "BoltzTraP2, band interpolation and Boltzmann transport, 5 runs (24 atoms, 31 bands): from 4 s (36 irreducible k-points) to 17 s (1,188 irreducible k-points) on 4 vCPUs (AMD EPYC), summing to 40 s.", "Together these used 8.0 vCPU-hours."]}}